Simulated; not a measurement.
{"formula": "Na2UPuBr8", "space_group": "P2/m", "property": "electric field gradients and quadrupole couplings", "method": {"name": "r²SCAN+U (U = 1 eV on uranium and 1 eV on Pu)", "program": "dft", "known_error": "In our tests on 74 crystals, none a known magnet or with a U, 83 quadrupole couplings lay typically 10% from the measured ones, but small ones can be far off, and in four salts with nearly degenerate d orbitals Fe's Mössbauer splittings were mostly 1.6 to 3 times too large."}, "notes": ["The gradients are for atoms at rest. Vzz is the tensor's principal value of largest size. A coupling is the size of eQVzz/h, for the isotope's tabulated quadrupole moment Q (Stone, IAEA, INDC(NDS)-0833, 2021). A site's number counts its element's sites in the structure's order.", "Spin–orbit coupling is left out, which can move the gradients at and beside U and Pu. In our tests it moved some heavy elements' by next to nothing, and Bi's in Bi₂Se₃ by over half.", "The gradients are those of the magnetic state, whose order, uneven filling of the orbitals or slight distortion can give a site a gradient or an asymmetry that the structure's symmetry forbids. Where it makes a site's atoms differ, the largest is given. An NQR line leaves out the hyperfine field of that order, which would split it.", "The remaining notes are on the crystal's structure and ground state.", "The ground state's moments on uranium and plutonium are the spins alone, without the orbital moments that spin–orbit coupling brings. The real moments on uranium and plutonium, and their order, may be quite different, or they may vanish.", "In our tests on UO₂, CeO₂ and CeF₃, the gap in r²SCAN+U was about 1 to 3 eV too narrow (against the measured gaps in Chen and Kaltsoyannis, J. Phys. Chem. C 126, 11426, 2022; Lukens et al., Chemical Science, 2023; and Itoh et al., Journal of Luminescence, 2009).", "r²SCAN+U can choose the wrong magnetic order, or give one to a crystal that really has none."], "caution": "Some of these results are doubtful; see the notes after them.", "structure": {"cell": {"a": 6.673, "b": 8.87, "c": 7.048, "beta": 92.88}, "sites": [["Na", "2i", 0, 0.2509, 0], ["U", "1g", 0.5, 0, 0.5], ["Pu", "1h", 0.5, 0.5, 0.5], ["Br", "2m", 0.238, 0, 0.1634], ["Br", "2n", 0.2356, 0.5, 0.1724], ["Br", "4o", 0.2704, 0.2519, 0.6584]], "relaxed_in": "r²SCAN+U (U = 1 eV on uranium and 1 eV on Pu)", "starting_structure": "a calculated one from the Alexandria database"}, "values": {"sites": {"Na": {"Vzz_1e21_V_per_m2": 0.61, "asymmetry": 0.25, "isotope": "23Na", "quadrupole_coupling_size_MHz": 1.52, "highest_NQR_line_MHz": 0.769}, "U": {"Vzz_1e21_V_per_m2": null}, "Pu": {"Vzz_1e21_V_per_m2": null}, "Br1": {"Vzz_1e21_V_per_m2": 7.72, "asymmetry": 0.91, "Vzz_axis": "towards a neighbouring U", "isotope": "79Br", "quadrupole_coupling_size_MHz": 57.6, "highest_NQR_line_MHz": 32.5}, "Br2": {"Vzz_1e21_V_per_m2": 10.5, "asymmetry": 0.55, "Vzz_axis": "towards a neighbouring Pu", "isotope": "79Br", "quadrupole_coupling_size_MHz": 78.5, "highest_NQR_line_MHz": 41.2}, "Br3": {"Vzz_1e21_V_per_m2": -12.3, "asymmetry": 0.12, "Vzz_axis": "at 89° to its shortest bond (to Pu)", "isotope": "79Br", "quadrupole_coupling_size_MHz": 92.1, "highest_NQR_line_MHz": 46.2}}}, "ground_state": {"method": "r²SCAN+U", "program": "dft", "energy_above_hull_meV_per_atom": 39, "magnetic_order": "ferromagnetic", "kind_of_order_is_decided_in_this_method": false}, "notes_on_the_results": {"notes": ["In 10²¹ V/m², Vzz comes out as −16.7 (asymmetry 0.76) at U and −25.6 (asymmetry 0.82) at Pu. That isn't given as a value, since the f shell may be partly filled, and this calculation can't be relied on for which of its orbitals are filled.", "By Löwdin's projections, Br1's p orbital along the axis of Vzz holds 1.77 electrons, and the two across it 1.88 each on average; Br2's p orbital along the axis of Vzz holds 1.76 electrons, and the two across it 1.87 each on average; Br3's p orbital along the axis of Vzz holds 1.86 electrons, and the two across it 1.76 each on average. These counts move charge from anions to cations, so they compare only between sites with like neighbours, and to about 0.03 electron. In our tests an imbalance of under 0.2 electron followed the gradient poorly.", "Where the asymmetry is near 1, Vzz's sign and axis say little.", "The remaining notes are on the crystal's structure and ground state.", "The magnetic order is undecided, since the lowest states are too close to rank with confidence.", "The electrons with a U may settle in several states, and this is the lowest that a search found in this cell."]}, "run_times": {"this_property": ["r²SCAN+U single point with electric field gradients (12 atoms, 96 k-points, spin-polarised): 72 s on 16 vCPUs (Intel Xeon).", "r²SCAN+U single point (12 atoms, 96 k-points, spin-polarised): 60 s on 16 vCPUs (Intel Xeon).", "Together these used 35 vCPU-minutes."]}}